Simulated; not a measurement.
{"formula": "ZnCl2", "space_group": "Pna2_1", "property": "piezoelectric response", "method": {"name": "r²SCAN+rVV10, from the Berry phases and stresses of strained cells, the Born charges and the vibrations at Γ, at 0 K, with the response to a field in r²SCAN", "program": "dft", "known_error": "In our tests of r²SCAN on three crystals like wurtzite, d₃₃ was 2 to 20% from the measured one, and a soft crystal's coefficients, or those whose electrons' and atoms' parts largely cancel, can be much further off."}, "notes": ["The coefficients are the independent ones of one domain, in Voigt's notation, with x along a and y in the plane of a and b. e is for a held strain, and d for a free crystal. Both change sign in the inverted crystal.", "The remaining notes are on the crystal's structure and ground state.", "The gap of a halide in r²SCAN+rVV10 is typically 25 to 35% too narrow, by our tests."], "structure": {"cell": {"a": 6.367, "b": 7.518, "c": 6.055}, "sites": [["Zn", "4a", 0.0839, 0.125, 0], ["Cl", "4a", 0.0751, 0.1259, 0.3755], ["Cl", "4a", 0.0807, 0.6268, 0.3744]], "relaxed_in": "r²SCAN+rVV10", "starting_structure": "a calculated one from the Materials Project"}, "values": {"largest_longitudinal_e_C_per_m2": 0.27, "largest_longitudinal_d_pC_per_N": 9.5, "largest_shear_d_pC_per_N": 18.8, "size_of_hydrostatic_d_pC_per_N": 1.2, "largest_longitudinal_g_mV_m_per_N": 181, "largest_thickness_coupling_k2_percent": 3.9, "largest_shear_thickness_coupling_k2_percent": 6.2, "largest_clamped_film_e31f_C_per_m2": 0.22, "largest_harvesting_figure_GPa": 0.99, "e_C_per_m2": {"e15": -0.12, "e24": -0.1, "e31": -0.05, "e32": -0.15, "e33": 0.27}, "d_pC_per_N": {"d15": -18.8, "d24": -10.4, "d31": 1.2, "d32": -11.8, "d33": 9.5}, "elastic_constants_GPa": {"C11": 32.7, "C12": 13.2, "C13": 7.2, "C22": 20.4, "C23": 7.6, "C33": 37.1, "C44": 9.9, "C55": 6.5, "C66": 11.0}}, "ground_state": {"method": "r²SCAN+rVV10", "program": "dft", "energy_above_hull_meV_per_atom": 0, "magnetic_order": "none"}, "notes_on_the_results": {"notes": ["The longitudinal e is largest in size along c, at +0.27 C/m². Of that, −0.28 comes from the electrons with the atoms held, and +0.55 from the atoms' shifts, to which the vibration at 264 cm⁻¹ (56% Cl and 44% Zn, by kinetic energy) gives +0.41.", "A plate's most nearly longitudinal thickness vibration has a coupling k² of up to 3.9%, with the plate's normal along c. Along it, the static permittivity with the cell held is 5.4, and the stiffness against stretching is 37 GPa. A shear thickness vibration's k² is up to 6.2%, with the normal along (x, y, z) = (0.00, 0.60, 0.80). Its motion is along (x, y, z) = (0.00, 0.91, −0.42), with an e of 0.17 C/m² in size and a stiffness at zero field of 9.7 GPa. The static permittivity along that normal is 5.1.", "In a film that its substrate holds in the plane, the transverse coefficient e₃₁,f, which is the charge on its faces for a stretch in the plane, is up to 0.22 C/m² in size, with the film's normal along (x, y, z) = (0.90, 0.00, 0.43). With that normal, e₃₁,f is +0.22 C/m² for a stretch along (x, y, z) = (−0.43, 0.00, 0.90), against −0.03 for one across that. Of the +0.22, −0.27 comes from the electrons with the atoms held, and +0.49 from the atoms' shifts. The harvesting figure e₃₁,f²/ε is up to 0.99 GPa, with the normal along (x, y, z) = (0.90, 0.00, 0.43), where the film's relative permittivity is 5.7.", "In size, the largest longitudinal d is 9.5 pC/N, along c. The largest voltage coefficient g of a plate with electrodes on its faces, which is d over the free crystal's permittivity, both along its normal, is 181 mV m/N, along c. The largest shear coefficient of any cut is 18.8 pC/N in size, with the field along a, and the shear in a plane that contains the field. The hydrostatic coefficient, which is the polarisation that an equal pressure on all sides gives, is 1.2 pC/N in size. For a field along the polar axis, in whichever sense gives the larger result, the least of the three principal strain coefficients is −9.5 pC/N."]}, "run_times": {"this_property": ["r²SCAN+rVV10 finite-difference Γ-point phonons with their ground state (12 atoms, 36 k-points): 81 s on 16 vCPUs (Intel Xeon).", "r²SCAN DFPT permittivity and Born charges with their ground state (12 atoms, 36 k-points, further k-points of its own for the field's response): 17 s on 16 vCPUs (Intel Xeon).", "r²SCAN+rVV10 single point with Berry-phase polarisation, 7 runs (12 atoms, 4×4×4 k-mesh): 19 to 35 s each on 4 vCPUs (Intel Xeon), summing to 3.4 min.", "Together these used 40 vCPU-minutes."]}}